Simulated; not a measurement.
{"formula": "ZnSiP2", "space_group": "I-42d", "property": "the elastic constants, and the bulk, shear and Young's moduli, in a hybrid", "method": {"name": "small strains in a hybrid, starting from the crystal as relaxed in PBE0", "program": "dft", "run_in": "PBE0", "as_run": ["The DFT code strained the relaxed crystal in PBE0. Its stresses are corrected for a coarse k-mesh by runs of r²SCAN."], "in_general": "The crystal is strained slightly along each independent direction, in the hybrid that relaxed it and its own magnetic order. Each cell's atoms are relaxed on a coarse k-mesh, and r²SCAN's change of stress on a fine one corrects for that, except in a magnetic or correlated insulator, or where a strain nearly closes r²SCAN's gap. The moduli are Hill's means at 0 K. The DFT code relaxes the crystal and each strained cell's atoms, and gives the stresses. Our own scripts combine them and fit the constants."}, "notes": ["The DFT code strained the relaxed crystal in PBE0. Its stresses are corrected for a coarse k-mesh by runs of r²SCAN."], "values": {"bulk_modulus_in_GPa": 93, "shear_modulus_in_GPa": 58, "Young's_modulus_in_GPa": 145}, "structure": {"cell": {"a": 5.399, "c": 10.456}, "sites": [["Zn", "4a", 0, 0, 0], ["Si", "4b", 0, 0, 0.5], ["P", "8d", 0.2698, 0.25, 0.125]], "relaxed_in": "PBE0", "starting_structure": "a calculated one from the Open Quantum Materials Database"}, "notes_on_the_results": {"notes": ["Elastic constants in GPa (atoms relaxed under strains of about 1%, x along a and y in the plane of a and b): C₁₁ = 148, C₁₂ = 62.1, C₁₃ = 68.3, C₃₃ = 146, C₄₄ = 75.5, C₆₆ = 72.7.", "A polycrystal, by Hill's mean: bulk modulus 93.3 GPa, shear modulus 58.4 GPa, Young's modulus 145 GPa, Poisson's ratio 0.24.", "Held at the hybrid's lattice and not its own, and with its atoms relaxed, r²SCAN gives a bulk modulus of 90.8 GPa and a shear modulus of 59.5 GPa."]}, "run_times": {"this_calculation": ["r²SCAN relaxation in a fixed cell for the elastic constants, 3 runs (8 atoms, 147 k-points): from 8 s (3 steps) to 16 s (4 steps) on 4 vCPUs (AMD EPYC), summing to 40 s.", "r²SCAN relaxation in a fixed cell for the elastic constants, 2 runs (8 atoms, 147 k-points, 5 steps): 11 to 12 s each on 16 vCPUs (AMD EPYC).", "PBE0 relaxation in a fixed cell for the elastic constants, 4 runs (8 atoms, 32 k-points, 2 steps): 7 to 14 s each on 16 vCPUs (AMD EPYC), summing to 38 s.", "r²SCAN single point for the elastic constants, 8 runs (8 atoms): from 4 s (32 k-points) to 8 s (147 k-points) on 4 vCPUs (AMD EPYC), summing to 49 s.", "Together these used 22 vCPU-minutes."]}}